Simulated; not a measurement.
{"formula": "Mg3Sb2", "space_group": "Fdd2", "property": "Mössbauer parameters", "of": {"nucleus": "121Sb"}, "method": {"name": "r²SCAN+rVV10", "program": "dft", "known_error": "In our tests its isomer shifts missed 16 measured ones by 0.5 mm/s on average, and its quadrupole couplings missed 83 measured ones of various elements, three of them Sb's, by 10% in the median."}, "notes": ["The parameters are for atoms at rest. Velocities are for the γ ray of 37.13 keV. The coupling is eQVzz, for the ground level's tabulated quadrupole moment Q of −543 mb (Stone, IAEA, INDC(NDS)-0833, 2021).", "The isomer shift is against InSb, from the density at the nucleus by a straight line that is fitted to the measured shifts of 16 sites. In our tests that line put InSb itself at +0.47 mm/s, and not at zero. How well it ranks similar crystals hasn't been tested.", "Spin–orbit coupling is left out, which can move the gradients at and beside Sb. In our tests it moved some heavy elements' by next to nothing, and Bi's in Bi₂Se₃ by over half."], "caution": "The crystal's structure or ground state is in some doubt; see the notes after the results.", "values": {"sites": {"Sb": {"isomer_shift_mm_per_s": 1.24, "quadrupole_coupling_mm_per_s": -3.14, "Vzz_1e21_V_per_m2": 7.16, "asymmetry": 0.38, "Vzz_axis": "at 72° to its shortest bond (to Mg)"}}}, "structure": {"cell": {"a": 14.847, "b": 16.352, "c": 4.704}, "sites": [["Mg", "8a", 0, 0, 0], ["Mg", "16b", 0.0126, 0.1795, 0.4302], ["Sb", "16b", 0.0937, 0.3383, 0.4319]], "relaxed_in": "r²SCAN+rVV10", "starting_structure": "a calculated one from the Alexandria database"}, "ground_state": {"method": "r²SCAN+rVV10", "program": "dft", "energy_above_hull_meV_per_atom": 106, "magnetic_order": "none"}, "notes_on_the_results": {"notes": ["By Löwdin's projections, Sb's valence shell holds 1.81 s and 4.94 p electrons, of which the p orbital along the axis of Vzz holds 1.64 electrons, and the two across it 1.65 each on average. These counts move charge from anions to cations, so they compare only between sites with like neighbours, and to about 0.03 electron. In our tests an imbalance of under 0.2 electron followed the gradient poorly. In a few test crystals an s electron was worth about −19 mm/s of shift, and a p electron +1.", "The remaining notes are on the crystal's structure and ground state.", "The crystal lies 106 meV per atom above another structure of this formula, one from the Materials Project in space group Ia-3.", "Another structure of this formula, a measured one (COD 1539534) in space group P-3m1, lies 99 meV per atom below the crystal.", "In r²SCAN+rVV10, a gap as narrow as this crystal's is often half the real one, or less."]}, "run_times": {"this_property": ["r²SCAN+rVV10 single point with electric field gradients (10 atoms, 160 k-points): 37 s on 4 vCPUs (Intel Xeon).", "r²SCAN+rVV10 single point (10 atoms, 160 k-points): 73 s on 4 vCPUs (Intel Xeon).", "Together these used 7.3 vCPU-minutes."]}}